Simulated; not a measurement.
{"formula": "Y2Ni4PdAs3", "space_group": "P-4m2", "property": "orbital make-up of the electronic states", "method": {"name": "r²SCAN, with Löwdin's projections of the states", "program": "our DFT code", "known_error": "In our tests on 61 crystals, our DFT code and VASP agreed within 0.05 eV on a centre and 1 point on a share nine times in ten, but another choice of orbitals often changes a share by 10 to 60% of itself, and typically moves a centre by 0.1 eV, or by 0.3 for an early metal's d and 0.7 for a metal's p."}, "notes": ["Our DFT code projects the states on free atoms' orbitals, made orthogonal by Löwdin's method, and our own script averages over energy, so counts and shares are approximate.", "A shell's centre is the mean energy of the middle 80% of its filled states, over all its element's atoms, and its marks are the means around their 10% and 90% points. Its count includes its share of the bonds, so a formally empty shell has one too.", "Energies are from the Fermi level, and states are counted down to −12 eV, or −17 for Y 4d, As 4s and As 4p. A shell may have gaps between its marks, so its centre is a mean and needn't be a level. Weight in a distant band can pull a mark far out, and the centre too.", "Densities of states are of both spins, and are converged to about 5%, except beside narrow peaks and in dips. Those at the Fermi level are averaged over about 0.1 eV, so beside a steep edge they take in its tail.", "The rest of the states lies in shells that aren't named, such as most elements' outer s, or in no orbital, as between the atoms. Most metals' empty p shells aren't projected on, so their neighbours' counts and shares take in part of that weight.", "The d shell of Y is wide enough to take in part of the neighbours' states, so its weight in the filled states and at the Fermi level can be too high."], "structure": {"cell": {"a": 4.023, "c": 9.76}, "sites": [["Y", "2g", 0, 0.5, 0.2469], ["Ni", "1a", 0, 0, 0], ["Ni", "1b", 0.5, 0.5, 0], ["Ni", "2g", 0, 0.5, 0.6383], ["Pd", "1c", 0.5, 0.5, 0.5], ["As", "1d", 0, 0, 0.5], ["As", "2g", 0, 0.5, 0.87]], "relaxed_in": "r²SCAN", "starting_structure": "a calculated one from the Alexandria database"}, "values": {"filled_shells": {"Y 4d": {"electrons_per_atom": 2.2, "centre_eV": -2.95, "lower_mark_eV": null, "upper_mark_eV": -0.4}, "Ni 3d": {"electrons_per_atom": 8.9, "centre_eV": -2.01, "lower_mark_eV": -4.0, "upper_mark_eV": -0.7}, "Pd 4d": {"electrons_per_atom": 9.3, "centre_eV": -3.31, "lower_mark_eV": -5.1, "upper_mark_eV": -0.9}, "As 4s": {"electrons_per_atom": 1.6, "centre_eV": -12.21, "lower_mark_eV": -12.8, "upper_mark_eV": -8.2}, "As 4p": {"electrons_per_atom": 3.8, "centre_eV": -4.5, "lower_mark_eV": -6.3, "upper_mark_eV": -1.4}}, "states_at_the_fermi_level_per_eV_per_atom": 0.54, "mean_states_per_eV_per_atom_in_ranges_from_the_fermi_level": {"−1.5 to 0 eV": 0.99, "−0.3 to 0 eV": 0.66, "0 to 0.3 eV": 0.48, "0 to 1.5 eV": 0.39}, "shares_at_the_fermi_level_percent": {"Ni 3d": 51, "As 4p": 19, "Y 4d": 16, "Pd 4d": 6, "As 4s": 1, "the rest": 6}, "states_at_the_fermi_level_per_eV_per_atom_of_its_element": {"Y 4d": 0.43, "Ni 3d": 0.69, "Pd 4d": 0.33, "As 4s": 0.024, "As 4p": 0.33}}, "ground_state": {"method": "r²SCAN", "program": "our DFT code", "energy_above_hull_meV_per_atom": 60, "magnetic_order": "none"}, "notes_on_the_results": {"notes": ["Part of Y 4d lies far down, among the s bands, which pull its lower mark down to −8.7 eV, so that isn't given as a value.", "Within 1.5 eV of the Fermi level the density of states, per eV and atom and averaged over about 0.1 eV, is highest (2.09) at the lower end of that range. Within 1.5 eV of the Fermi level it is lowest (0.25) at the upper end of that range."]}, "run_times": {"this_property": ["Our DFT code, r²SCAN single point with density of states (10 atoms, 324 k-points, 1,792-point k-mesh for the density of states): 63 s on 16 vCPUs (Intel Xeon)."]}}